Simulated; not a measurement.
{"material": "amorphous Si₀.₇Mg₀.₃O₁.₇ on monolayer MoS₂", "family": "amorphous insulators on monolayer channels", "design": {"channel": "MoS2", "host": "Si", "guest": "Mg", "share": 0.3, "nitrogen": 0}, "what": "one cell of amorphous Si₀.₇Mg₀.₃O₁.₇", "formula": "Mg13O75Si31", "method": "Quenched from the melt with the learned potential PET-MAD, which also gave the vibrations, and relaxed with its cell in r²SCAN (our DFT code). The gap with vibrations is from one snapshot, so its difference from the gap at rest is noisy. A gap is at Γ. It passes over one filled level for every 20 anions, and up to as many empty ones that are spread over fewer than ten atoms. The optical permittivity is from r²SCAN in VASP.", "check_against_measurements": {"summary": "This method failed its check, against 20 barriers for holes by photoemission on MoS₂ and WS₂ of one or more layers. A change of insulator was 1.31 eV off (root mean square), where 0.5 was allowed and predicting no change gives 1.28. The values were 1.0 eV off, and the worst, one each of TiO₂ and ZnO, 2.5 eV. Three changes of channel on silica were 0.95 eV off, against 0.57. Six conduction edges by internal photoemission were from 0.4 eV too low to 1.4 eV too high. These figures are from before hydrogen was tethered to the anions in the melt. The channel's gap, which the barrier for electrons subtracts, is unchecked, as are the density, the permittivity and the bonds.", "properties": {}}, "caveats": ["By our own rule, a cell is partly crystallised if its cations' strongest Bragg peak is over half a perfect crystal's. Glassy ones have 0.15 to 0.4 of it, and some lie between.", "The hybrid's gaps of these glasses can miss those of real films by about 2 eV either way. Silica's is 9.9 eV against a measured 8.9 (Afanas'ev and Stesmans, 2000)."], "quench_ps": 13.8, "partly_crystallised": false, "density_g_cm3": 2.394, "optical_permittivity_zz": 2.28, "gap_ev": {"r2scan": 5.038, "hse06": 6.151, "dielectric_dependent_pbe0": 8.824, "dielectric_dependent_pbe0_with_vibrations": 8.303}, "cations": {"Mg": {"anions_around": 4.538, "median_bond_angstrom": 2.01}, "Si": {"anions_around": 4.0, "median_bond_angstrom": 1.62}}, "largest_force_left_ev_angstrom": 0.019, "structure_from_learned_potential": {"lattice_angstrom": [[11.821, 0.0, 0.0], [0.0, 11.821, 0.0], [0.0, 0.0, 11.821]], "sites_fractional": [["O", 0.7639, 0.0861, 0.2379], ["O", 0.2665, 0.1618, 0.6449], ["O", 0.6388, 0.4257, 0.2918], ["O", 0.1034, 0.7417, 0.1025], ["O", 0.6821, 0.5628, 0.0954], ["O", 0.586, 0.0516, 0.3668], ["O", 0.7929, 0.0319, 0.4485], ["Si", 0.85, 0.5929, 0.4498], ["O", 0.4796, 0.5689, 0.2322], ["O", 0.0544, 0.362, 0.4242], ["O", 0.7815, 0.4602, 0.9418], ["O", 0.6437, 0.6657, 0.313], ["O", 0.414, 0.262, 0.7844], ["O", 0.445, 0.5452, 0.6629], ["Si", 0.4981, 0.5553, 0.7907], ["O", 0.4366, 0.4649, 0.8747], ["Si", 0.047, 0.5636, 0.7877], ["Si", 0.373, 0.9859, 0.9162], ["O", 0.1488, 0.5677, 0.4535], ["Si", 0.9243, 0.503, 0.2154], ["O", 0.2232, 0.9893, 0.2255], ["Si", 0.2599, 0.1003, 0.524], ["Si", 0.4692, 0.0167, 0.4279], ["Mg", 0.5757, 0.6809, 0.1466], ["Si", 0.7739, 0.0156, 0.7397], ["O", 0.7842, 0.3629, 0.7418], ["Si", 0.2421, 0.7152, 0.1093], ["O", 0.1993, 0.2773, 0.829], ["O", 0.6941, 0.0115, 0.0374], ["Mg", 0.0218, 0.2007, 0.1036], ["Mg", 0.7006, 0.391, 0.1347], ["Si", 0.7929, 0.5831, 0.0157], ["O", 0.206, 0.8282, 0.3733], ["O", 0.2968, 0.9559, 0.0228], ["Si", 0.0709, 0.3092, 0.8732], ["O", 0.0613, 0.4861, 0.2375], ["Mg", 0.7299, 0.3764, 0.5894], ["O", 0.89, 0.5859, 0.3188], ["O", 0.4789, 0.6736, 0.8534], ["O", 0.8519, 0.3871, 0.2203], ["Si", 0.8493, 0.138, 0.5137], ["O", 0.7182, 0.1142, 0.8176], ["Mg", 0.8481, 0.2194, 0.7794], ["O", 0.9912, 0.2021, 0.8454], ["O", 0.4163, 0.3008, 0.2332], ["Mg", 0.983, 0.0088, 0.9362], ["O", 0.5361, 0.7929, 0.685], ["O", 0.6099, 0.3265, 0.873], ["O", 0.8449, 0.1053, 0.6496], ["Si", 0.5945, 0.9219, 0.0072], ["Si", 0.1279, 0.461, 0.3608], ["O", 0.0387, 0.4265, 0.8039], ["Mg", 0.3399, 0.2965, 0.3869], ["Mg", 0.8906, 0.7742, 0.8399], ["O", 0.9518, 0.5887, 0.5384], ["O", 0.0886, 0.7721, 0.5477], ["O", 0.5283, 0.5388, 0.4564], ["O", 0.8632, 0.9425, 0.8108], ["Si", 0.6943, 0.7682, 0.3901], ["O", 0.2957, 0.1581, 0.1075], ["O", 0.9415, 0.6394, 0.7604], ["Si", 0.3635, 0.2748, 0.1105], ["Si", 0.2928, 0.1965, 0.7741], ["O", 0.4043, 0.9279, 0.3476], ["O", 0.0466, 0.2055, 0.2626], ["O", 0.461, 0.266, 0.0046], ["O", 0.4994, 0.0242, 0.9659], ["Si", 0.2128, 0.8279, 0.5105], ["Mg", 0.2973, 0.5778, 0.5708], ["O", 0.7832, 0.2544, 0.4887], ["O", 0.1042, 0.0662, 0.0417], ["O", 0.6922, 0.9432, 0.6569], ["O", 0.9798, 0.1546, 0.4775], ["O", 0.3963, 0.8802, 0.8342], ["Si", 0.7683, 0.1111, 0.103], ["O", 0.0664, 0.3367, 0.0078], ["Mg", 0.3506, 0.4749, 0.2051], ["O", 0.31, 0.082, 0.8454], ["Si", 0.7148, 0.0103, 0.3388], ["O", 0.7224, 0.8759, 0.3095], ["O", 0.2481, 0.4184, 0.3226], ["Si", 0.4836, 0.4525, 0.5564], ["O", 0.6119, 0.8579, 0.8847], ["O", 0.2265, 0.968, 0.5383], ["O", 0.0365, 0.8364, 0.9066], ["Si", 0.7065, 0.4231, 0.8343], ["O", 0.6324, 0.5266, 0.7832], ["Si", 0.2232, 0.0431, 0.0991], ["O", 0.3595, 0.4128, 0.518], ["O", 0.7989, 0.6975, 0.95], ["Si", 0.1149, 0.7417, 0.9619], ["O", 0.7722, 0.4864, 0.4769], ["Si", 0.0756, 0.6358, 0.5556], ["O", 0.2922, 0.3828, 0.074], ["O", 0.5598, 0.834, 0.0995], ["O", 0.1901, 0.1855, 0.4392], ["O", 0.5724, 0.3643, 0.5975], ["O", 0.2551, 0.7439, 0.9721], ["O", 0.7001, 0.2277, 0.0756], ["O", 0.3039, 0.7423, 0.5588], ["Si", 0.5731, 0.5398, 0.3269], ["Mg", 0.1516, 0.47, 0.067], ["Si", 0.4705, 0.3342, 0.8849], ["Mg", 0.773, 0.3629, 0.3639], ["O", 0.3222, 0.79, 0.1909], ["Mg", 0.6157, 0.1601, 0.9438], ["O", 0.8917, 0.1068, 0.0506], ["O", 0.2537, 0.5851, 0.1357], ["Si", 0.5851, 0.883, 0.5971], ["O", 0.798, 0.7188, 0.4621], ["O", 0.1005, 0.6092, 0.91], ["O", 0.9088, 0.5595, 0.0922], ["Si", 0.0626, 0.2249, 0.3922], ["Si", 0.5062, 0.8018, 0.8167], ["O", 0.6069, 0.8145, 0.4824], ["O", 0.382, 0.1229, 0.4534], ["Si", 0.2898, 0.8851, 0.2833], ["O", 0.1353, 0.5824, 0.6714], ["O", 0.4932, 0.9765, 0.5574]]}, "structure_after_r2scan": {"lattice_angstrom": [[12.291, -0.137, -0.081], [-0.137, 11.453, -0.083], [-0.081, -0.083, 11.762]], "sites_fractional": [["O", 0.7588, 0.0988, 0.2385], ["O", 0.2721, 0.1666, 0.6473], ["O", 0.641, 0.4202, 0.2893], ["O", 0.1072, 0.7491, 0.0998], ["O", 0.6884, 0.5658, 0.0965], ["O", 0.582, 0.0642, 0.3605], ["O", 0.7815, 0.0343, 0.4481], ["Si", 0.8501, 0.6039, 0.4482], ["O", 0.4841, 0.5625, 0.2255], ["O", 0.056, 0.3556, 0.428], ["O", 0.7782, 0.4608, 0.9411], ["O", 0.6441, 0.6624, 0.3119], ["O", 0.4078, 0.271, 0.792], ["O", 0.449, 0.5406, 0.664], ["Si", 0.5032, 0.5568, 0.7912], ["O", 0.4481, 0.4721, 0.885], ["Si", 0.0363, 0.5524, 0.7889], ["Si", 0.3741, 0.9885, 0.9213], ["O", 0.145, 0.5639, 0.458], ["Si", 0.9239, 0.5052, 0.2162], ["O", 0.2257, 0.9896, 0.2278], ["Si", 0.2647, 0.1005, 0.5265], ["Si", 0.4709, 0.0274, 0.4254], ["Mg", 0.5788, 0.6781, 0.1434], ["Si", 0.7797, 0.0147, 0.738], ["O", 0.7759, 0.3615, 0.7409], ["Si", 0.2388, 0.7168, 0.1062], ["O", 0.195, 0.2749, 0.8287], ["O", 0.6911, 0.0136, 0.0375], ["Mg", 0.0227, 0.1899, 0.1072], ["Mg", 0.705, 0.3926, 0.1335], ["Si", 0.7943, 0.5873, 0.0171], ["O", 0.2183, 0.8211, 0.3755], ["O", 0.297, 0.9527, 0.0233], ["Si", 0.0717, 0.2971, 0.8754], ["O", 0.0553, 0.4847, 0.2403], ["Mg", 0.7242, 0.3805, 0.5874], ["O", 0.8911, 0.593, 0.3181], ["O", 0.4836, 0.6794, 0.8513], ["O", 0.8512, 0.3863, 0.2219], ["Si", 0.8501, 0.1383, 0.5128], ["O", 0.7302, 0.1162, 0.8181], ["Mg", 0.8569, 0.2264, 0.7803], ["O", 0.993, 0.1844, 0.8491], ["O", 0.4098, 0.3053, 0.2392], ["Mg", 0.9848, 0.0093, 0.929], ["O", 0.5295, 0.8011, 0.6786], ["O", 0.6061, 0.3242, 0.8732], ["O", 0.8494, 0.1059, 0.6488], ["Si", 0.5902, 0.9252, 0.0064], ["Si", 0.1235, 0.4572, 0.3609], ["O", 0.0278, 0.4098, 0.8028], ["Mg", 0.3324, 0.2962, 0.3854], ["Mg", 0.8926, 0.7695, 0.8378], ["O", 0.9514, 0.6022, 0.5345], ["O", 0.0998, 0.7738, 0.5518], ["O", 0.526, 0.5339, 0.4507], ["O", 0.8653, 0.9384, 0.8065], ["Si", 0.6919, 0.7723, 0.3871], ["O", 0.2957, 0.1585, 0.1042], ["O", 0.9315, 0.6236, 0.7636], ["Si", 0.3646, 0.2777, 0.1126], ["Si", 0.2923, 0.1999, 0.7791], ["O", 0.4061, 0.9325, 0.3464], ["O", 0.0536, 0.1961, 0.2642], ["O", 0.4645, 0.2722, 0.0151], ["O", 0.4975, 0.0298, 0.9712], ["Si", 0.222, 0.8216, 0.5138], ["Mg", 0.2954, 0.5653, 0.5739], ["O", 0.7918, 0.2602, 0.4908], ["O", 0.1066, 0.0591, 0.0423], ["O", 0.6942, 0.9434, 0.6558], ["O", 0.9757, 0.145, 0.4738], ["O", 0.3973, 0.8836, 0.8337], ["Si", 0.7718, 0.1131, 0.1015], ["O", 0.0696, 0.3276, 0.0103], ["Mg", 0.346, 0.4816, 0.2107], ["O", 0.3105, 0.0848, 0.8514], ["Si", 0.7057, 0.0196, 0.3356], ["O", 0.709, 0.8814, 0.302], ["O", 0.2394, 0.4172, 0.3214], ["Si", 0.4836, 0.4491, 0.5536], ["O", 0.6081, 0.8697, 0.879], ["O", 0.2394, 0.9639, 0.544], ["O", 0.0384, 0.8329, 0.8994], ["Si", 0.7022, 0.4226, 0.8339], ["O", 0.6322, 0.5289, 0.7826], ["Si", 0.2231, 0.04, 0.0988], ["O", 0.3607, 0.4096, 0.5172], ["O", 0.8009, 0.7051, 0.9525], ["Si", 0.113, 0.7387, 0.9587], ["O", 0.7715, 0.4957, 0.4767], ["Si", 0.0752, 0.6347, 0.558], ["O", 0.2951, 0.3855, 0.0729], ["O", 0.5546, 0.8319, 0.0942], ["O", 0.1862, 0.1773, 0.4448], ["O", 0.5712, 0.3597, 0.5903], ["O", 0.2486, 0.7354, 0.9668], ["O", 0.7121, 0.2326, 0.0661], ["O", 0.3051, 0.7322, 0.5643], ["Si", 0.5733, 0.534, 0.3228], ["Mg", 0.1535, 0.4612, 0.0742], ["Si", 0.4733, 0.3366, 0.8941], ["Mg", 0.7729, 0.3649, 0.3631], ["O", 0.3227, 0.7922, 0.1864], ["Mg", 0.6275, 0.1589, 0.9375], ["O", 0.8919, 0.0986, 0.0559], ["O", 0.244, 0.5858, 0.1443], ["Si", 0.5871, 0.889, 0.5932], ["O", 0.7981, 0.7324, 0.4562], ["O", 0.091, 0.6008, 0.9111], ["O", 0.9067, 0.5622, 0.0929], ["Si", 0.0633, 0.2147, 0.3956], ["Si", 0.5047, 0.8104, 0.811], ["O", 0.6069, 0.8141, 0.48], ["O", 0.38, 0.1294, 0.4537], ["Si", 0.2936, 0.8855, 0.2841], ["O", 0.1217, 0.5755, 0.6762], ["O", 0.5038, 0.9888, 0.5532]]}, "run_times": ["r²SCAN and HSE06 on the channel in our DFT code, 2 runs (3 to 12 atoms): 8 to 30 s each on 16 vCPUs (AMD EPYC, Intel Xeon).", "melt, quench and vibrations of the glass with PET-MAD, 6 runs (119 atoms): 2,478 to 2,575 s each on 4 vCPUs (AMD EPYC).", "r²SCAN relaxation of the glass in our DFT code, 6 runs (119 atoms): 84 to 289 s each on 16 vCPUs (AMD EPYC).", "levels of the glass in our DFT code, once with HSE06 and twice with dielectric-dependent PBE0, 6 runs (119 atoms): 257 to 471 s each on 16 vCPUs (AMD EPYC, Intel Xeon).", "melt and quench of the film with PET-MAD, 16 runs (147 atoms): 1,114 to 2,959 s each on 4 vCPUs (AMD EPYC, Intel Xeon).", "relaxation of the sheet on the film with PET-MAD and D3, 16 runs (183 atoms): 528 to 905 s each on 4 vCPUs (AMD EPYC).", "r²SCAN+rVV10 relaxation of the stack in our DFT code, 16 runs (183 atoms): 61 to 139 s each on 16 vCPUs (AMD EPYC)."]}